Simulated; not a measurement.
{"formula": "Rb2Pd3Se4", "space_group": "Fddd", "property": "point defect", "of": {"defect": "V on Pd's site", "site": ["Pd", "8a", 0.125, 0.125, 0.125]}, "method": {"name": "r²SCAN+rVV10 supercell at one k-point, searched from several starting structures in PBEsol, corrected for its size, and set against HSE06's band edges", "program": "VASP 6.6.1, with our DFT code for the band edges and the permittivity, and pydefect 0.10.1 for the correction", "known_error": "Twenty-nine levels of Ti to Cu, nearly all in tetrahedral semiconductors, were 0.2 eV from measured ones on average, but both in gaps of over 3.5 eV were 0.8 too high; formation energies were 0.5 eV off for Schottky and Frenkel pairs, nearly all in halides, and a like calculation of neutral oxygen vacancies was 0.8 eV off."}, "notes": ["Charges from +4 to −1 were calculated, in a supercell of 54 atoms whose images lie 11.0 Å apart. There, at one mean-value k-point, away from Γ, VASP relaxed 31 defect structures with PBEsol, and then, with r²SCAN+rVV10, the best at each charge that the defect held. A relaxation stops, often at its first step in the second functional, once it is predicted to gain under 4 meV more in the first or 8 meV in the second, and that gain is counted. One that runs out of steps may have up to 50 meV left. The size correction (after Kumagai and Oba) uses a static permittivity of 8.7 to 10.7 by axis. Of two sites it is on the one that is lowest at a charge of +3, by 0.05 eV in PBEsol. Its other charges were started only there, and on another site its levels may differ.", "Only the nearest neighbours are listed, so longer bonds may be left out."], "caution": "Some of these results are doubtful; see the notes after them.", "structure": {"origin_choice": 2, "cell": {"a": 6.36, "b": 11.051, "c": 26.861}, "sites": [["Rb", "16g", 0.125, 0.125, 0.5502], ["Pd", "8a", 0.125, 0.125, 0.125], ["Pd", "16g", 0.125, 0.125, 0.3746], ["Se", "32h", 0.1217, 0.2914, 0.0637]], "relaxed_in": "r²SCAN+rVV10", "starting_structure": "a calculated one from the Materials Project"}, "values": {"stable_charges": null, "transition_levels": null, "formation_energy_with_fermi_level_at_valence_band_top_eV": null, "formation_energy_with_fermi_level_in_mid_gap_eV": null}, "ground_state": {"method": "r²SCAN+rVV10", "program": "our DFT code", "energy_above_hull_meV_per_atom": 0, "magnetic_order": "none"}, "notes_on_the_results": {"notes": ["The band edges are HSE06's, by our DFT code, 1.6 eV apart. Aligned by the mean electrostatic potential, HSE06's valence-band top lies 0.32 eV below r²SCAN+rVV10's, and its conduction-band bottom 0.27 eV above r²SCAN+rVV10's, whose gap is 1.04 eV with the supercell's settings. Unless it is said below, a deep level stays put while those edges move, so its depth changes by that edge's shift.", "The defect's levels aren't settled, since at a charge of +3 a run didn't finish or didn't settle.", "The study goes on without counting those runs of the defect, so none of the numbers below is settled. That leaves no calculated state at a charge of +3, though one there may be stable. It may lie far lower, so any formation energy below may be far too high, and any charge beyond those that were calculated is a guess. As the Fermi level rises through the gap, the defect's charge goes from +1 to 0. (+1/0) lies 0.79 eV above the valence-band top and 0.84 eV below the conduction-band bottom.", "At a charge of +1, with two unpaired electrons and 87% of the atoms' spin on one V, it has 4 Se at 2.48 Å, where Pd had 4 Se at 2.47 Å. At a charge of 0, with three unpaired electrons and 85% of the atoms' spin on one V, it has 4 Se at 2.52 Å, where Pd had 4 Se at 2.47 Å.", "Formation energy, not settled: 0.80 eV with the Fermi level in mid-gap (0.01 eV at the valence-band top and 0.80 eV at the conduction-band bottom), under the conditions of growth that favour the defect most, with chemical potentials, counted from the elements at 0 K, of −1.24 eV for V and −0.04 eV for Pd, in equilibrium with solid VPd₈ (structure by analogy), solid V₃Se₄ from the Materials Project and solid Rb₃VSe₄ from Alexandria.", "At a charge of +1 the defect can capture an electron from the conduction-band bottom, which frees 0.84 eV. Its luminescence isn't settled, since its levels aren't, so these numbers are only for information. The atoms then move, by 2.8 amu^½ Å in mass-weighted distance, and give 0.15 eV to phonons, so the emission peaks at 0.69 eV. Of that relaxation, 0.07 eV is the correction for the cell's size, mostly for the ions' polarisation beyond it. The motion and its forces are only those within the cell. By the forces that set off that motion, the phonons' mean energy is 13 meV, and so the Huang–Rhys factor is 11. That makes the band 0.11 eV wide at half its height in the cold, and 0.21 eV at 300 K. The two states' parabolas cross 0.78 eV up, which is the classical barrier to capture without light. Any error in HSE06's gap passes into these energies.", "Where V has a partly filled d or f shell, its levels are less sure, since r²SCAN misplaces such a shell. At a charge of −1 a state with two unpaired electrons lay lowest in PBEsol, but had some of its charge in a band. So the one that was kept, with no unpaired electrons, may be an excited state, and that charge more stable than it seems.", "The remaining notes are on the crystal's structure and ground state.", "At its size, the gap in r²SCAN+rVV10 is typically 20 to 40% too narrow, by our tests, and can be under half the real one."]}, "run_times": {"this_property": ["Our DFT code, r²SCAN single point, 2 runs (18 atoms): 17 s (20 k-points) and 32 s (96 k-points) on 4 vCPUs (AMD EPYC).", "Our DFT code, r²SCAN single point with band energies, 3 runs (18 atoms, 20 k-points): from 12 s (bands at 34 k-points) to 15 s (bands at 43 k-points) on 16 vCPUs (AMD EPYC), summing to 40 s.", "Our DFT code, HSE06 single point with band energies (18 atoms, 50 k-points, bands at 4 k-points): 5.9 min on 32 vCPUs (AMD EPYC).", "Our DFT code, r²SCAN single point with band energies (18 atoms, 75 k-points, bands at 4 k-points): 14 s on 4 vCPUs (AMD EPYC).", "Our DFT code, r²SCAN DFPT Γ-point phonons, permittivity and Born charges with their ground state (18 atoms, 75 k-points, further k-points of its own for the field's response): 2.0 min on 16 vCPUs (AMD EPYC).", "pydefect, finite-size charge corrections, 32 runs: 2 to 3 s each on 4 vCPUs, summing to 77 s.", "Its runs, timed or not, include those on the perfect crystal, and any on an element, but not those behind its hull of competing phases."]}}